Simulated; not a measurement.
{"formula": "BiIrBr6", "space_group": "C2", "property": "refractive index and optical absorption", "method": {"name": "r²SCAN with spin–orbit coupling, by independent particles, with the shift that would give HSE06's gap without the coupling, and without excitons, local fields or phonons", "program": "dft", "known_error": "In our tests it missed 15 measured gaps of compounds of Tl, Pb or Bi by 0.4 eV on average, mostly too low, and eight refractive indices were 4% too high."}, "notes": ["Each transition is smeared by 0.1 eV, which limits how well an onset is placed.", "Local fields would lower the index and the absorption most for light polarised perpendicular to its layers. In our tests on four layered semiconductors, that index less the one within the layers was 0.2 to 0.6 too high, so a large birefringence may be half the real one, and a small one many times too small or of the wrong sign.", "If this gap lies between the filled and the empty d levels of Ir, excitations within that shell can absorb light far below it.", "The onsets share the error of HSE06's gap. In our tests on nine compounds of Pd, Pt or Ir without moments, none an oxide, fluoride or chloride, HSE06 missed the measured gap by 0.3 eV on average, either way.", "The remaining notes are on the crystal's structure and ground state.", "Without spin–orbit coupling, the gap in r²SCAN+rVV10 of a compound of Pb, Bi or Po can be far wider than the real one, as it is in PbTe and Bi₂Te₃.", "With spin–orbit coupling a gap in r²SCAN+rVV10 is usually too narrow, so it needn't be nearer the real one than the gap without."], "structure": {"cell": {"a": 6.816, "b": 11.82, "c": 6.546, "beta": 109.99}, "sites": [["Bi", "2a", 0, 0, 0], ["Ir", "2a", 0, 0.3323, 0], ["Br", "4c", 0.2204, 0.3286, 0.7634], ["Br", "4c", 0.2301, 0.1874, 0.2487], ["Br", "4c", 0.2221, 0.4811, 0.2448]], "relaxed_in": "r²SCAN+rVV10", "starting_structure": "a calculated one from the Open Quantum Materials Database"}, "values": {"refractive_index_at_long_wavelengths": 2.31, "electronic_permittivity": 5.34, "refractive_index_at_589_nm": 2.54, "refractive_index_at_589_nm_by_polarisation": {"perpendicular to the ab plane": 2.4, "along b": 2.6, "along a": 2.62}, "birefringence_at_long_wavelengths": 0.133, "birefringence_at_589_nm": 0.223, "abbe_number": null, "onset_of_direct_absorption_at_1_per_μm_eV": 2.37, "onset_above_band_gap_eV": 0.12, "onset_of_direct_absorption_at_10_per_μm_eV": 2.54, "direct_absorption_at_589_nm_per_μm": 0, "efficiency_of_an_ideal_solar_cell_0.5_μm_thick_by_direct_absorption_percent": 14.1}, "ground_state": {"method": "r²SCAN+rVV10", "program": "dft", "energy_above_hull_meV_per_atom": 34, "magnetic_order": "none"}, "notes_on_the_results": {"notes": ["Every transition is moved up by 0.89 eV, which without the coupling would make the least direct gap 2.75 eV, as in HSE06. The coupling narrows r²SCAN's least direct gap by 0.38 eV, to 1.48 eV, which the shift makes 2.37 eV. It narrows r²SCAN's band gap by 0.31 eV, and the same change turns the 2.56 eV in HSE06 into 2.25 eV.", "Up to 9 eV, the mean ε₂, smoothed by 0.1 eV, has peaks of 6.2 at 5.3 eV and 7.4 at 6.2 eV.", "The mean index rises by 0.2368 from 656 to 486 nm, for an Abbe number of 6.5, which doesn't count, since the crystal absorbs at or near those wavelengths.", "Sunlight (AM1.5G) offers 9.7 mA/cm² above the band gap of 2.25 eV, of which a film 500 nm thick on a mirror, with no reflection at its front, absorbs 7.9 by direct transitions. With only the radiative loss of a perfect absorber with that gap, a film's efficiency would be 14.1%.", "Without the coupling, by the same functional and shift, absorption would reach 1 per μm at 2.82 eV, which is 0.26 eV above its band gap of 2.56 eV; the index at 589 nm would be 2.38; the Abbe number would be 11.6; a film's efficiency would be 6.2%.", "HSE06's own gap with the coupling is 2.13 eV, where this spectrum takes 2.25."]}, "run_times": {"this_property": ["r²SCAN single point, 2 runs (8 atoms): 10 s (36 k-points) and 22 s (180 k-points) on 4 vCPUs (Intel Xeon).", "r²SCAN single point with band energies, 2 runs (8 atoms, 36 k-points): 26 s (bands at 65 k-points) and 36 s (bands at 99 k-points) on 4 vCPUs (Intel Xeon).", "HSE06 single point with band energies (8 atoms, 36 k-points, bands at 8 k-points): 23 s on 16 vCPUs (Intel Xeon).", "r²SCAN+SOC single point with band energies (8 atoms, 36 k-points, with a search for the band edges over many further k-points): 17 s on 16 vCPUs (Intel Xeon).", "r²SCAN+SOC single point with independent-particle optics (8 atoms, 4×4×4 k-mesh, 12×12×12 k-mesh for the optics, 172 bands): 8.1 min on 16 vCPUs (Intel Xeon).", "r²SCAN single point with independent-particle optics (8 atoms, 4×4×4 k-mesh, 12×12×12 k-mesh for the optics, 86 bands): 85 s on 16 vCPUs (Intel Xeon).", "r²SCAN single point with independent-particle optics (8 atoms, 80 k-points, 86 bands, k·p interpolation between the k-points): 63 s on 4 vCPUs (Intel Xeon).", "Together these used 2.9 vCPU-hours."]}}